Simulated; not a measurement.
{"formula": "Cs2Hg6S7", "space_group": "P4_2nm", "property": "relaxed structure and ground state", "method": {"name": "r²SCAN", "program": "ABINIT 10.8.3", "in_general": "The crystal is relaxed with density functional theory in ABINIT, a plane-wave PAW code, using r²SCAN, a meta-GGA functional, with spin. DFT starts from a learned potential's guess (PET-MAD or PET-OMat) where that lies near the starting structure, and from the starting structure too where the guess goes far. A few collinear magnetic orders are tried wherever a moment survives, and the relaxation keeps the starting symmetry unless such an order lowers it. All this is at 0 K, for perfectly ordered crystals, without zero-point energy, spin–orbit coupling, a Hubbard U or long-range dispersion forces. ABINIT's PAW files are the JTH set, which was made with PBE."}, "values": {"volume_Å3_per_atom": 28.2, "density_g_per_cm3": 6.65, "formation_energy_eV_per_atom": -0.526, "band_gap_eV": 0.91, "least_direct_gap_eV": 0.91, "magnetic_order": "none"}, "structure": {"cell": {"a": 14.163, "c": 4.218}, "sites": [["Cs", "4c", 0.1698, 0.1698, 0], ["Hg", "4c", 0.4019, 0.4019, 0.108], ["Hg", "8d", 0.074, 0.6529, 0.0065], ["S", "2a", 0, 0, 0.2873], ["S", "4c", 0.3173, 0.3173, 0.5025], ["S", "8d", 0.0212, 0.308, 0.5059]], "relaxed_in": "r²SCAN", "starting_structure": "a measured one from the Crystallography Open Database", "before_relaxation": {"space_group": "P4_2nm", "cell": {"a": 14.063, "c": 4.189}, "sites": [["Cs", "4c", 0.1689, 0.1689, 0], ["Hg", "4c", 0.4008, 0.4008, 0.1013], ["Hg", "8d", 0.0741, 0.6525, 0.0085], ["S", "2a", 0, 0, 0.2851], ["S", "4c", 0.3172, 0.3172, 0.5038], ["S", "8d", 0.0207, 0.308, 0.5071]]}}, "measured": ["Measured at 215 K: a = 14.063 Å and c = 4.189 Å (Bugaris and Ibers, Acta Crystallographica E, 2008; COD 2219453). The relaxed volume is 2.1% larger. In the measured cell, the relaxed fractional coordinates put every atom within 0.04 Å of its measured place."], "notes_on_the_results": {"notes": ["Relaxed Cs₂Hg₆S₇: space group P4_2nm, 30 atoms in the primitive cell, 28.20 Å³ per atom, 6.65 g/cm³", "Neighbours: Cs has 7 S at 3.55 to 3.64 Å. Hg1 has 3 S (1 at 2.37, 1 at 2.39 and 1 at 3.06 Å, the nearest two 170° apart) [HgS₃, flat, with angles of 89, 101 and 170°; 3 more S at 3.45 to 3.47 Å]. Hg2 has 4 S at 2.50 to 2.79 Å [HgS₄, with angles of 96 to 121°]. S1 has 2 Hg at 2.39 Å (111° apart) and 2 Cs at 3.61 Å. S2 has 4 Hg (1 at 2.37, 2 at 2.79 and 1 at 3.06 Å) and 2 Cs at 3.62 and 3.64 Å. S3 has 3 Hg (1 at 2.50, 1 at 2.56 and 1 at 2.57 Å) and 2 Cs at 3.55 and 3.58 Å. The shortest Hg–Hg distance is 3.92 Å.", "Formation energy: −0.526 eV per atom, from bcc Cs (space group Im-3m), solid Hg (space group R-3m) and orthorhombic S₈ (space group Fddd).", "Magnetism: no moments survive from a start with parallel spins.", "Band gap (r²SCAN): 0.91 eV, direct, at Γ."]}, "run_times": {"this_calculation": ["ABINIT, r²SCAN single point, 2 runs (30 atoms): 17 min (32 k-points) and 24 min (6 k-points, spin-polarised, light settings) on 16 vCPUs (AMD EPYC).", "The learned potential PET-OMat, finite-difference Hessian to precondition DFT's relaxation (30 atoms): 12 s on 4 vCPUs (AMD EPYC).", "ABINIT, r²SCAN relaxation (30 atoms, 12 k-points, 3 steps): 37 min on 16 vCPUs (AMD EPYC).", "ABINIT, r²SCAN single point with band energies (30 atoms, 32 k-points, bands at 48 k-points): 30 min on 16 vCPUs (AMD EPYC).", "Together these used 29 vCPU-hours."]}}